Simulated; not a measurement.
{"formula": "Rb5IO6", "space_group": "C2/m", "property": "refractive index and optical absorption", "method": {"name": "r²SCAN by independent particles, moved to HSE06's gap, without excitons, local fields, phonons or spin–orbit coupling", "program": "dft", "known_error": "In our tests on 54 crystals with direct gaps over 1.2 eV, it missed the refractive index measured below the gap by 3% on average, while Abbe numbers were about a quarter too high, and absorption near the edge was often only half the measured."}, "notes": ["If p, d or f levels of I form a band edge, spin–orbit coupling mixes them, which can brighten a weak or forbidden transition, though not one that parity forbids, and can shrink the spread between polarisations.", "The onsets share the error of HSE06's gap. In our tests on 150 semiconductors to which it gave 1 to 4 eV, HSE06 missed the measured gap by 0.3 eV on average, and was up to about 1 eV too narrow in ionic ones.", "The remaining notes are on the crystal's structure and ground state.", "The gap in r²SCAN is typically 20 to 30% too narrow, by our tests."], "values": {"refractive_index_at_long_wavelengths": 1.69, "electronic_permittivity": 2.87, "refractive_index_at_589_nm": 1.72, "refractive_index_at_589_nm_by_polarisation": {"along a": 1.71, "along b": 1.72, "perpendicular to the ab plane": 1.73}, "birefringence_at_long_wavelengths": 0.015, "birefringence_at_589_nm": 0.017, "abbe_number": 35, "onset_of_direct_absorption_at_1_per_μm_eV": 4.08, "onset_above_band_gap_eV": 0.89, "onset_of_direct_absorption_at_10_per_μm_eV": 5.04, "direct_absorption_at_589_nm_per_μm": 0, "efficiency_of_an_ideal_solar_cell_0.5_μm_thick_by_direct_absorption_percent": 0.2}, "structure": {"cell": {"a": 6.769, "b": 11.513, "c": 6.485, "beta": 110.78}, "sites": [["Rb", "2a", 0, 0, 0], ["Rb", "4g", 0, 0.3312, 0], ["Rb", "4h", 0, 0.1657, 0.5], ["I", "2d", 0, 0.5, 0.5], ["O", "4i", 0.3317, 0, 0.6826], ["O", "8j", 0.1774, 0.3824, 0.683]], "relaxed_in": "r²SCAN", "starting_structure": "a calculated one from the Alexandria database"}, "ground_state": {"method": "r²SCAN", "program": "dft", "energy_above_hull_meV_per_atom": 0, "magnetic_order": "none"}, "notes_on_the_results": {"notes": ["Every transition is moved up by 1.03 eV, which makes the least direct gap 3.21 eV, as in HSE06. That is also its band gap, to within 0.02 eV.", "The transition across r²SCAN's least direct gap, at Γ, is forbidden or nearly so: its Kane energy 2|p|²/m is under 0.01 eV. The first transition at that point whose mean Kane energy is 1 eV or more lies 0.89 eV higher.", "Direct absorption that is under 1 per μm, but can still matter in a thick piece, begins at the least direct gap of 3.21 eV.", "Some polarisation reaches 1 per μm at 3.96 eV, and at 4.18 eV all of them do, a spread of 0.22 eV. The first polarisation lies at 35° from a and the last along b, 90° apart.", "Up to 10 eV, the mean ε₂, smoothed by 0.1 eV, has peaks of 1.1 at 5.5 eV and 5.2 at 9.8 eV.", "Sunlight (AM1.5G) offers 1.1 mA/cm² above the band gap of 3.19 eV, of which a film 500 nm thick on a mirror, with no reflection at its front, absorbs 0.1. With only the radiative loss of a perfect absorber with that gap, a film's efficiency would be 0.2%."]}, "run_times": {"this_property": ["HSE06 single point with band energies (12 atoms, 36 k-points, bands at 3 k-points): 16 s on 16 vCPUs (AMD EPYC).", "r²SCAN single point with independent-particle optics (12 atoms, 80 k-points, 95 bands, k·p interpolation between the k-points): 40 s on 4 vCPUs (AMD EPYC).", "r²SCAN single point with independent-particle optics (12 atoms, 80 k-points, 1 k-point for the optics, 20 empty bands): 15 s on 4 vCPUs (AMD EPYC).", "Together these used 7.9 vCPU-minutes."]}}